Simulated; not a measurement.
{"material": "amorphous Si₈₄Zr₁₆ oxynitride with 57% N", "family": "silicate glasses and oxynitrides", "design": {"base": "Si", "second": "Zr", "second_percent": 16, "third": null, "third_percent": 0, "fourth": null, "fourth_percent": 0, "nitrogen": 57}, "nominal_atomic_percent": {"N": 34.7, "O": 26.18, "Si": 32.86, "Zr": 6.26}, "method": "One cell of this glass, which learned potentials quenched from the melt and DFT then relaxed. One cell's values scatter about the glass's. Springs kept the hot anions from pairing. So fast a quench leaves more disorder than a real glass has, and the composition may really crystallise or unmix. VASP then calculated the cells in r²SCAN+rVV10 at one k-point, without spin. A cell counts as relaxed if no force is over 0.15 eV/Å. A learned potential proposes how the ions follow a strain or a field, and directions in which it slides are pinned. That can leave one cell's modulus a fifth too high. The moduli are Voigt's averages, an upper bound. Neighbours are counted within 1.32 times the cation's usual distance to its three nearest anions, and their means are over the cations. The mean bond length averages each kind of bond's median. The formation energy is from the elements' crystals and molecules, whose runs had their own cutoff and k-meshes, with no correction. The electrons' responses are plain r²SCAN's. The spectrum is of independent electrons on a finer mesh, with the empty bands raised by HSE06's shift. Tauc's line is fitted where α is 30,000 to 200,000 per cm, and no gap is given where it ends well below the cells' lowest transitions. The index is at 633 nm, from ε∞ in a finite field, with that spectrum's dispersion.", "check_against_measurements": {"summary": "Against measurements on dense films and bulk glasses of oxides and oxynitrides, this method's mean error, and its root-mean-square error in a change, were: density 1% low and 5% (45 cases); Young's modulus 18% low and 21% (29 cases); index 1% high and 3% (34 cases); dielectric constant κ 3% low and 37% (76 cases); Tauc gap 13% low and 23% (31 cases, and 1 with no value). Over amorphous materials of all sorts, they were 1% high and 2% for 50 bond lengths, and 1% high and 13% for 53 coordination numbers. No formation energy or thermal conductivity was compared.", "properties": {"density": {"bar": "met", "least_change_taken_as_resolved": "12%"}, "Young's modulus": {"bar": "missed, with an error in a change of 21% (23% among films), against a bar of 11% and 64% for predicting no change", "least_change_taken_as_resolved": "26%"}, "refractive index": {"bar": "missed, with an error in a change of 4.1% among films, against a bar of 3.5% and 19% for predicting no change", "least_change_taken_as_resolved": "7%"}, "dielectric constant κ": {"bar": "missed, with an error in a change of 37% (45% among films), against a bar of 15% and 90% for predicting no change", "least_change_taken_as_resolved": "57%"}, "Tauc gap": {"bar": "missed, with an error in a change of 23%, against a bar of 9% and 39% for predicting no change", "least_change_taken_as_resolved": "26%"}, "mean bond length": {"bar": "missed, with an error in a change of 2.7% among films, against a bar of 2% and 22% for predicting no change", "least_change_taken_as_resolved": "4%"}, "mean coordination number": {"bar": "missed, with an error in a change of 13% (15% among films), against a bar of 10% and 69% for predicting no change", "least_change_taken_as_resolved": "17%"}}}, "atoms_in_the_cell": {"N": 36, "O": 28, "Si": 34, "Zr": 7}, "density_g_per_cm3": 3.189, "youngs_modulus_gpa": 121.716, "mean_coordination": 4.244, "mean_bond_length_angstrom": 1.799, "formation_energy_ev_per_atom": -1.902, "bulk_modulus_gpa": 97.43, "shear_modulus_gpa": 47.111, "failures": [], "structure_from_the_learned_potential": {"cubic_cell_side_angstrom": 11.002, "positions_angstrom": {"N": [[5.871, 0.883, 8.841], [10.412, 0.039, 7.327], [5.92, 9.435, 1.742], [1.409, 1.588, 1.248], [0.195, 3.236, 3.367], [10.885, 0.451, 3.734], [5.539, 5.567, 9.34], [5.497, 4.543, 6.822], [1.927, 8.756, 9.035], [6.598, 9.729, 7.263], [10.633, 3.599, 8.332], [8.353, 8.886, 0.558], [8.491, 10.68, 5.338], [7.637, 3.393, 1.989], [0.762, 5.606, 1.753], [5.426, 5.357, 2.011], [10.389, 8.057, 2.355], [4.292, 7.925, 3.032], [10.979, 10.075, 1.05], [7.804, 4.733, 8.462], [1.528, 3.21, 9.914], [2.519, 1.691, 3.84], [9.098, 5.441, 2.301], [1.687, 9.362, 3.238], [10.693, 9.01, 5.258], [6.936, 4.251, 4.325], [2.783, 4.554, 3.398], [3.976, 10.463, 7.077], [1.703, 2.024, 7.149], [1.703, 10.647, 5.768], [9.711, 3.596, 0.068], [6.318, 2.901, 10.157], [10.932, 1.078, 10.002], [0.112, 5.887, 4.152], [8.518, 10.49, 2.486], [4.101, 2.879, 5.565]], "O": [[5.936, 0.815, 5.493], [7.658, 7.977, 9.181], [2.304, 10.465, 10.951], [3.732, 1.659, 10.532], [4.046, 10.1, 4.1], [8.49, 3.184, 6.435], [4.113, 2.78, 8.281], [3.906, 7.89, 10.637], [8.524, 1.431, 8.984], [3.294, 6.015, 1.035], [2.585, 4.54, 7.603], [7.561, 5.31, 0.101], [3.988, 7.386, 7.641], [7.243, 0.424, 0.172], [8.518, 1.88, 3.992], [0.785, 7.089, 7.561], [6.403, 9.334, 4.519], [9.254, 9.982, 9.331], [4.518, 9.841, 9.487], [8.957, 8.483, 6.974], [10.3, 7.686, 9.826], [1.537, 6.289, 10.035], [3.286, 3.643, 0.921], [4.829, 3.146, 2.955], [1.714, 7.987, 0.892], [9.571, 5.519, 6.628], [6.776, 6.941, 7.016], [2.626, 7.952, 5.263]], "Si": [[0.713, 10.111, 4.449], [5.265, 10.46, 8.171], [0.85, 0.293, 0.256], [4.015, 3.783, 7.009], [1.06, 4.685, 3.24], [1.736, 6.379, 0.699], [6.855, 4.516, 9.897], [2.466, 2.503, 0.171], [9.184, 4.201, 7.543], [1.389, 3.358, 8.176], [0.832, 8.872, 1.888], [8.917, 8.573, 10.008], [4.888, 2.12, 9.504], [9.812, 0.421, 8.934], [9.534, 9.374, 1.679], [7.341, 10.184, 1.214], [9.097, 0.414, 3.833], [3.072, 8.684, 3.912], [8.62, 4.396, 1.008], [10.768, 2.963, 10.033], [10.422, 6.377, 2.578], [7.16, 1.386, 9.861], [5.338, 9.309, 3.308], [3.114, 9.325, 10.129], [9.621, 9.84, 6.265], [0.763, 7.529, 9.133], [6.304, 4.062, 2.757], [3.478, 3.085, 3.976], [0.983, 1.76, 3.018], [3.847, 4.693, 1.998], [6.828, 10.44, 5.657], [7.431, 8.282, 7.603], [6.431, 5.543, 7.773], [0.869, 0.698, 6.798]], "Zr": [[6.583, 2.982, 5.731], [3.685, 6.327, 9.135], [8.973, 3.828, 3.712], [3.598, 0.794, 5.514], [2.712, 8.887, 7.051], [5.113, 7.304, 1.293], [10.687, 6.926, 5.862]]}}, "structure_relaxed_by_dft": {"cubic_cell_side_angstrom": 10.985, "positions_angstrom": {"N": [[5.839, 0.91, 8.793], [10.401, 0.031, 7.337], [5.894, 9.407, 1.774], [1.411, 1.6, 1.241], [0.182, 3.21, 3.366], [10.887, 0.43, 3.712], [5.556, 5.554, 9.301], [5.304, 4.729, 6.696], [1.949, 8.766, 9.063], [6.602, 9.735, 7.268], [10.578, 3.571, 8.302], [8.328, 8.833, 0.563], [8.501, 10.703, 5.335], [7.601, 3.378, 1.976], [0.752, 5.595, 1.77], [5.435, 5.338, 2.002], [10.383, 8.03, 2.358], [4.316, 7.877, 3.106], [10.965, 10.048, 1.05], [7.645, 4.517, 8.215], [1.496, 3.207, 9.876], [2.509, 1.66, 3.846], [9.046, 5.416, 2.312], [1.713, 9.328, 3.237], [10.689, 9.011, 5.25], [6.849, 4.157, 4.345], [2.762, 4.523, 3.396], [3.945, 10.439, 7.106], [1.721, 2.007, 7.153], [1.71, 10.619, 5.778], [9.712, 3.534, 0.117], [6.299, 2.883, 10.16], [10.913, 1.059, 9.992], [0.071, 5.838, 4.163], [8.506, 10.436, 2.475], [4.096, 2.868, 5.555]], "O": [[5.95, 0.882, 5.564], [7.658, 7.924, 9.152], [2.33, 10.441, 0.011], [3.693, 1.66, 10.468], [4.03, 10.056, 4.153], [8.709, 3.342, 6.114], [4.144, 2.921, 8.28], [3.922, 7.869, 10.657], [8.492, 1.408, 8.961], [3.297, 6.031, 1.104], [2.479, 4.543, 7.529], [7.654, 5.266, 10.94], [4.012, 7.406, 7.664], [7.207, 0.373, 0.149], [8.53, 1.844, 3.863], [0.857, 7.136, 7.562], [6.411, 9.379, 4.535], [9.223, 9.942, 9.323], [4.551, 9.821, 9.514], [8.953, 8.491, 6.953], [10.306, 7.662, 9.828], [1.574, 6.274, 10.027], [3.271, 3.688, 0.85], [4.768, 3.151, 2.89], [1.712, 7.967, 0.887], [9.607, 5.679, 6.781], [6.786, 6.951, 6.967], [2.537, 7.889, 5.284]], "Si": [[0.739, 10.096, 4.441], [5.25, 10.442, 8.169], [0.858, 0.286, 0.267], [3.922, 3.834, 6.947], [1.041, 4.662, 3.245], [1.743, 6.357, 0.72], [6.852, 4.464, 9.801], [2.447, 2.516, 0.148], [9.205, 4.229, 7.429], [1.352, 3.35, 8.148], [0.845, 8.853, 1.894], [8.901, 8.527, 9.999], [4.866, 2.144, 9.471], [9.787, 0.399, 8.935], [9.52, 9.328, 1.67], [7.315, 10.138, 1.221], [9.106, 0.383, 3.799], [3.064, 8.615, 3.945], [8.598, 4.365, 1.006], [10.73, 2.937, 10.017], [10.376, 6.348, 2.586], [7.123, 1.368, 9.847], [5.327, 9.288, 3.348], [3.143, 9.315, 10.155], [9.618, 9.841, 6.253], [0.795, 7.53, 9.148], [6.283, 4.021, 2.75], [3.459, 3.058, 3.974], [0.987, 1.744, 3.009], [3.851, 4.655, 2.01], [6.84, 10.481, 5.678], [7.436, 8.284, 7.582], [6.323, 5.577, 7.693], [0.877, 0.683, 6.806]], "Zr": [[6.566, 3.11, 5.902], [3.697, 6.322, 9.144], [8.968, 3.765, 3.775], [3.605, 0.772, 5.529], [2.681, 8.859, 7.064], [5.111, 7.279, 1.334], [10.748, 6.96, 5.851]]}}, "run_times": ["melt and quench on the learned potential PET-MAD-S 1.6 (with VASP's single points, to correct its pressure), 6 runs (97 to 105 atoms): 6,334 to 7,183 s each on 4 vCPUs (AMD EPYC).", "r²SCAN+rVV10 relaxation in VASP, 6 runs (97 to 105 atoms): 277 to 836 s each on 16 vCPUs (AMD EPYC).", "r²SCAN response to a field in VASP, 4 runs (97 to 100 atoms): 1,134 to 1,876 s each on 16 vCPUs (AMD EPYC).", "r²SCAN+rVV10 force constants in VASP, 4 runs (97 to 100 atoms): 482 to 696 s each on 16 vCPUs (AMD EPYC).", "r²SCAN+rVV10 elastic constants in VASP, 6 runs (97 to 105 atoms): 414 to 999 s each on 16 vCPUs (AMD EPYC).", "HSE06 levels in VASP, 4 runs (97 to 100 atoms): 110 to 177 s each on 16 vCPUs (AMD EPYC).", "r²SCAN optical spectrum in VASP, 4 runs (97 to 100 atoms): 297 to 399 s each on 16 vCPUs (AMD EPYC, Intel Xeon)."]}